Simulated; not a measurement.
{"material": "amorphous Si₄₁Na₃₂Al₂₇ oxide", "nominal_atomic_percent": {"Al": 11.32, "Na": 13.42, "O": 58.07, "Si": 17.19}, "how_its_cells_were_made": "The learned potential PET-MAD-S 1.6 cooled 6 melts of about 99 atoms (starting temperature 4100 to 4400 K) at 90 to 96 K/ps, with its pressure corrected to DFT's, to 45% of their starting temperature, and then to 300 K in a few ps. VASP, in r²SCAN+rVV10 without spin, then relaxed each glass's atoms and volume at 0 K. Springs kept the hot anions from pairing. So fast a quench leaves more disorder than a real glass has, and the composition may really crystallise or unmix.", "cell": "Number 3 of 6. One cell's values scatter about the glass's.", "atoms_in_the_cell": {"Al": 12, "Na": 14, "O": 59, "Si": 17}, "structure": {"method": "A learned potential's quench, last relaxed in r²SCAN+rVV10 by our DFT code.", "cubic_cell_side_angstrom": 11.173, "positions_angstrom": {"Al": [[2.21, 10.25, 4.67], [1.74, 3.07, 8.66], [6.66, 9.93, 10.79], [5.4, 0.73, 1.57], [10.64, 5.59, 0.66], [4.88, 10.08, 5.23], [5.11, 10.91, 8.29], [9.57, 8.13, 5.71], [8.6, 2.25, 5.14], [3.45, 7.09, 4.66], [2.41, 5.14, 11.01], [2.45, 1.68, 5.59]], "Na": [[9.89, 6.68, 8.68], [0.94, 0.19, 10.29], [10.81, 9.96, 3.1], [7.66, 0.37, 7.41], [3.06, 5.85, 7.63], [10.9, 10.87, 6.75], [0.71, 2.52, 1.19], [3.33, 3.79, 2.88], [6.87, 9.17, 2.32], [6.8, 8.38, 7.75], [5.92, 5.33, 10.17], [11.05, 3.8, 6.49], [1.05, 6.67, 2.92], [9.01, 0.68, 1.46]], "O": [[3.27, 8.32, 1.64], [1.9, 10.14, 2.94], [7.79, 8.69, 0.15], [5.29, 9.95, 6.89], [6.67, 3.74, 8.46], [5.64, 2.01, 2.72], [9.71, 6.81, 10.97], [5.19, 1.47, 7.95], [8.23, 7.2, 6.37], [2.14, 2.62, 7.01], [4.49, 6.16, 5.7], [4.44, 1.38, 0.28], [10.04, 7.58, 4.09], [2.84, 3.54, 0.61], [5.06, 9.1, 10.9], [5.58, 7.14, 2.13], [7.38, 6.05, 0.6], [10.55, 4.01, 11.13], [8.44, 2.49, 6.9], [4.55, 3.38, 9.74], [3.63, 8.87, 4.72], [7.81, 6.48, 3.2], [11.17, 2.96, 8.72], [2.52, 8.31, 9.94], [11.09, 1.15, 2.7], [3.9, 6.03, 0.37], [7.79, 0.74, 5.15], [10.43, 1.42, 10.86], [6.15, 4.55, 2.33], [8.75, 3.01, 9.53], [7.59, 6.93, 9.32], [2.31, 8.09, 7.38], [3.53, 0.23, 5.25], [8.68, 10.27, 3.18], [6.44, 9.8, 4.49], [10.2, 5.54, 2.41], [4.46, 10.64, 2.4], [1.05, 0.54, 5.14], [10.33, 2.34, 4.95], [7.71, 3.21, 4.0], [6.58, 10.51, 9.16], [3.54, 10.21, 8.99], [1.82, 6.73, 5.28], [0.95, 9.25, 5.38], [2.15, 4.7, 9.31], [4.59, 4.01, 7.13], [8.93, 4.9, 7.55], [6.82, 5.01, 6.02], [8.93, 9.75, 5.81], [3.36, 6.24, 3.09], [10.87, 7.54, 6.79], [1.16, 5.92, 0.75], [2.4, 1.89, 9.8], [5.09, 3.75, 4.55], [1.78, 2.64, 4.18], [2.72, 10.38, 0.39], [9.31, 5.25, 4.99], [0.88, 10.07, 8.46], [6.78, 11.12, 0.88]], "Si": [[9.37, 6.18, 3.6], [5.22, 3.03, 8.3], [8.28, 5.62, 6.21], [3.56, 2.49, 10.75], [4.0, 6.89, 1.73], [6.24, 3.3, 3.4], [0.38, 1.7, 4.09], [1.16, 7.88, 6.19], [3.11, 9.93, 1.93], [8.13, 7.19, 10.79], [10.27, 2.79, 10.09], [8.23, 3.5, 8.11], [7.97, 10.42, 4.58], [3.57, 9.43, 10.53], [6.75, 6.01, 2.07], [2.16, 9.18, 8.57], [5.25, 4.75, 5.82]]}}, "density": {"method": "The volume that VASP's r²SCAN+rVV10 gave after the learned potential's quench.", "known_error": "It was 4% from the measured density (root mean square) in 45 oxide glasses and dense films.", "g_per_cm3": 2.46}, "thermal_conductivity": {"method": "Calculated by the harmonic theory of Allen and Feldman, in r²SCAN+rVV10 without spin, by our plane-wave PAW DFT code. That relaxed the cell's atoms again at its volume, to 0.003 eV/Å, and found its force constants by perturbation theory, at 500 eV and Γ. They were interpolated to 4×4×4 wavevectors, with the long-ranged forces of the Born charges. A mode's diffusivity sums its couplings to the others by the heat flux, and we gave that sum's delta function a Gaussian's standard deviation of 1.3 meV, which is four spacings of the lower half of the modes. The modes have Bose–Einstein statistics, and the structure is frozen at every temperature. Anharmonicity, the long free paths of sound waves, any electrons' heat and a film's interfaces are left out.", "known_error": "It usually reads low, and it failed its check on films. For about 55 bulk oxide glasses at room temperature, it gave a median 0.8 of the measured value, and 0.65 to 1.1 for eight in ten. About a quarter of those were measured as diffusivities, which we multiplied by our own heat capacities. For 19 oxide and nitride films the median was 0.8 too, but that range was 0.5 to 1.6, and it predicted the changes between one laboratory's films no better than assuming none. In–Zn and In–Ga–Zn oxides read 0.45 to 0.75, and no oxide of Hf or Zr could be checked. Other temperatures are nearly unchecked, and the cold values can be much lower still, as Si₃N₄'s was at 100 K.", "at_300_k_w_per_m_k": 0.887, "along_x_y_and_z_at_300_k_w_per_m_k": [0.877, 0.805, 0.978], "by_temperature_w_per_m_k": {"100 K": 0.455, "150 K": 0.629, "200 K": 0.746, "250 K": 0.828, "300 K": 0.887, "400 K": 0.964, "500 K": 1.01, "600 K": 1.04}}, "dielectric_response": {"method": "Perturbation theory in r²SCAN+rVV10 by our DFT code, on a shifted 2×2×2 mesh, with the ions' part from the harmonic modes at Γ. One soft mode can dominate that part in a cell.", "known_error": "These weren't themselves checked against measurements. In 356 oxide cells both constants were a median 2% above those of a method in VASP, whose static constant erred by about 25% against measured oxides. That one was 1.6 to 1.8 times too high for five of nine films with much La or Zr, and only 0.4 to 0.6 of the four highest measured constants, those of Nb₂O₅, SrTa₂O₆, LaLuO₃ and a bismuth borate.", "electronic_dielectric_constant": 2.3, "static_dielectric_constant": 5.89, "mean_born_charges_e": {"Al": 2.57, "Na": 1.07, "O": -1.64, "Si": 2.98}}, "run_times": ["r²SCAN+rVV10 relaxation, perturbation theory with a field and Allen–Feldman sums in our DFT code (102 atoms): 364 s on 16 vCPUs (AMD EPYC)."]}